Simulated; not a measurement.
{"formula": "Mn2VF8", "space_group": "I-42m", "property": "band gap", "method": {"name": "HSE06, without phonons or spin–orbit coupling", "program": "dft", "known_error": "In our tests on 44 magnetic insulators of 3d metals, HSE06 missed the measured gap, mostly an edge of absorption, by 0.7 eV on average, and was usually too wide."}, "notes": ["The least direct gap is taken within one spin.", "HSE06's band edges were sought on its k-mesh, at points where the ground state's bands lie at or near their edges, and where its own levels pointed to a narrower gap. So a place that symmetry doesn't fix is usually taken from those bands, and is only rough.", "HSE06 can hold up moments and open a false gap in a compound that is really a metal, as many with one d electron or a mixed valence are.", "Coordinates of k are in the reciprocal axes of the conventional cell.", "The remaining notes are on the crystal's structure and ground state.", "r²SCAN+U can choose the wrong magnetic order, or give one to a crystal that really has none."], "structure": {"cell": {"a": 4.825, "c": 10.587}, "sites": [["Mn", "4e", 0, 0, 0.3263], ["V", "2a", 0, 0, 0], ["F", "8i", 0.1846, 0.1846, 0.1675], ["F", "8i", 0.2412, 0.2412, 0.4421]], "relaxed_in": "r²SCAN+U (U = 1.7 eV on Mn and 1 eV on V)", "starting_structure": "a calculated one from the Open Quantum Materials Database"}, "values": {"band_gap_eV": 1.79, "gap_type": "indirect", "valence_top_at": "near k = (0.35, 0, 1)", "conduction_bottom_at": "zone-boundary point k = (0.5, 0.5, 0)", "least_direct_gap_eV": 2.05, "least_direct_gap_at": "zone-boundary point k = (0.5, 0, 0.5)", "sizes_of_the_largest_moments_within_atomic_spheres_μB": {"Mn": 4.19, "V": 0.98}}, "ground_state": {"method": "r²SCAN+U", "program": "dft", "energy_above_hull_meV_per_atom": 86, "band_gap_eV": 0.77, "magnetic_order": "ferromagnetic"}, "notes_on_the_results": {"notes": ["Both edges belong to the majority spin.", "The remaining notes are on the crystal's structure and ground state.", "The crystal's relaxation began in space group I-4 with 11 atoms in the primitive cell, and ended within 0.03 Å of the higher symmetry of space group I-42m."]}, "run_times": {"this_property": ["HSE06 single point with band energies (11 atoms, 75 k-points, bands at 7 k-points, spin-polarised): 27 s on 16 vCPUs (AMD EPYC)."]}}